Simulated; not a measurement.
{"formula": "BaI2·2H2O", "space_group": "C2/c", "property": "spin–orbit splittings at the band edges", "method": {"name": "r²SCAN with spin–orbit coupling", "program": "dft", "known_error": "In our tests on 11 semiconductors with no atom heavier than tellurium, r²SCAN's split-off energies were typically 5% under the measured ones (in Carrier and Wei, arXiv:cond-mat/0403409), while its gaps are usually too narrow, and its spin splittings have had only one test against measurement (Sakano et al., arXiv:1205.3005)."}, "notes": ["The bands, and so the gap, were made self-consistent with spin–orbit coupling, with no atom moved.", "The crystal has an inversion, which with time reversal keeps every level twofold, so no band's spins are split.", "The remaining notes are on the crystal's structure and ground state.", "The gap in r²SCAN is typically 20 to 30% too narrow, by our tests.", "With spin–orbit coupling a gap in r²SCAN is usually too narrow, so it needn't be nearer the real one than the gap without."], "values": {"r²SCAN_gap_without_the_coupling_eV": 4.45, "r²SCAN_gap_with_the_coupling_eV": 4.22, "valence_top_at": "Γ", "conduction_bottom_at": "Γ", "valence_spin_splitting_meV": 0, "valence_spin_splitting_coefficient_α_eV_Å": 0, "conduction_spin_splitting_meV": 0, "conduction_spin_splitting_coefficient_α_eV_Å": 0}, "structure": {"cell": {"a": 11.163, "b": 7.622, "c": 8.667, "beta": 112.94}, "sites": [["Ba", "4e", 0, 0.0969, 0.25], ["O", "8f", 0.0061, 0.2178, 0.9424], ["H", "8f", 0.0684, 0.2913, 0.6219], ["H", "8f", 0.0811, 0.2908, 0.9543], ["I", "8f", 0.2107, 0.4804, 0.3494]], "relaxed_in": "r²SCAN", "starting_structure": "a calculated one from the Materials Project"}, "ground_state": {"method": "r²SCAN", "program": "dft", "energy_above_hull_meV_per_atom": 0, "magnetic_order": "none"}, "notes_on_the_results": {"notes": ["Without the coupling, neither edge is a threefold level that lies clear of the other bands, so no split-off energy is given."]}, "run_times": {"this_property": ["r²SCAN+SOC single point with band energies (18 atoms, 30 k-points, with a search for the band edges over many further k-points): 18 s on 16 vCPUs (AMD EPYC)."]}}